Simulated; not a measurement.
{"formula": "CuIr2S4", "space_group": "Fd-3m", "property": "phonon-limited electrical resistivity", "method": {"name": "An attempt at harmonic phonons and their coupling to the electrons by linear response in PBEsol, with spin–orbit coupling, and then at the Boltzmann equation, whose result our own script scales to the converged plasma energy", "program": "dft"}, "notes": ["The second relaxation has no spin–orbit coupling.", "It's in PBEsol since we don't run r²SCAN's linear response with spin–orbit coupling."], "caution": "Some of these results are doubtful; see the notes after them.", "values": {"resistivity_300K_microohm_cm": null}, "structure": {"origin_choice": 2, "cell": {"a": 9.856}, "sites": [["Cu", "8a", 0.125, 0.125, 0.125], ["Ir", "16d", 0.5, 0.5, 0.5], ["S", "32e", 0.2599, 0.2599, 0.2599]], "relaxed_in": "r²SCAN", "starting_structure": "a measured one from the Crystallography Open Database"}, "ground_state": {"method": "r²SCAN", "program": "dft", "energy_above_hull_meV_per_atom": 0, "magnetic_order": "none"}, "notes_on_the_results": {"notes": ["No value is given. Its Fermi surface has features that are too fine for the mesh. There were 3 runs, in which the phonons' mesh, the k-points and the Fermi surface's mesh stood for supercells of the following widths. At 14, 28 and 83 Å, the Fermi surface wasn't well resolved, and λ was 0.68. At 14, 28 and 111 Å, the same happened. At 14, 28 and 152 Å, the same happened. No larger mesh was tried, by our limits on a calculation's memory and time.", "The run's numbers follow all the same. They may be far off.", "The DFT code relaxed the crystal again in PBEsol, where its volume is 2.2% smaller. Linear response gave its harmonic phonons and their coupling to the electrons, with spin–orbit coupling, on a mesh that stands for a supercell 14 Å wide. The electrons' smearing of 0.4 eV, with which the phonons were calculated, can hide a weak charge-density wave. For the sums over the Fermi surface, the phonons and their coupling were interpolated onto a much denser mesh.", "By the Boltzmann equation, phonons give a perfect crystal 191 μΩ cm at 300 K.", "Carriers, in PBEsol: a plasma energy of 2.11 eV, 0.56 states per eV per atom at the Fermi level, and a root mean square speed of 0.23 × 10⁶ m/s.", "Scattering: λ = 0.68, and λ_tr = 0.67 with each collision counted by how much it turns the current. Half of λ_tr comes from phonons under 12.3 meV. The lifetime, by Drude's formula, is 5.75 fs.", "In μΩ cm, the resistivity is 1207 λ_tr over the square of the plasma energy in eV, times 0.95 for how fully 300 K excites the phonons, and times 1.11 for the rest: the current favours the states that scatter least, and the bands change within kT of the Fermi level. With only the temperature and the phonons' excitation changed, as in Ziman's formula, it rises by 0.368% per K at 300 K, and falls to 31.9 μΩ cm at 77 K, where that formula errs high. Half of the resistivity at 77 K comes from phonons under 10.7 meV.", "The mean free path, weighted by the current, is 1.47 nm. That is so short that a real crystal's resistivity would begin to saturate, below this value. A square wire 8 nm wide along an edge of the cubic cell would have 215 μΩ cm, if its walls scatter every electron diffusely. Wires in other directions may differ: in our two tests on cubic metals, they gave up to 7% more in NiAl, and about twice as much in ReO₃.", "By Drude's formula, the resistivity is scaled from the plasma energy on the Fermi surface's mesh to the converged one. The mean free path isn't scaled, and its change with the mesh isn't given. With an eighth of the points on the mesh for the Fermi surface, the resistivity comes out within 1%, and the wire's differs by under 1%. The density of states on the mesh for the Fermi surface is 12% below the converged one, so λ is probably about as much too low. The figure that is given for the states at the Fermi level is the converged one, and not the mesh's. These numbers are from the run at 14, 28 and 152 Å."], "on_the_method": {"known_error": "In our tests on 16 heavy metals it gave 0.6 to 1.3 times the measured resistivities, and typically 0.85 times. Those runs had passed the checks that this one failed."}}, "run_times": {"this_property": ["PBEsol single point, 2 runs (14 atoms): 7 s (4×4×4 k-mesh) and 11 s (7×7×7 k-mesh) on 4 vCPUs (AMD EPYC).", "PBEsol relaxation (14 atoms, 6×6×6 k-mesh, 5 steps): 13 s on 4 vCPUs (AMD EPYC).", "PBEsol+SOC DFPT electron–phonon coupling with its ground state, Boltzmann resistivity and Eliashberg equations, 3 runs (14 atoms, 4×4×4 k-mesh, 2×2×2 q-mesh): from 25 min (12×12×12 fine k- and q-mesh) to 36 min (22×22×22 fine k- and q-mesh) on 60 vCPUs (AMD EPYC), summing to 86 min.", "Together these used 86 vCPU-hours."]}}